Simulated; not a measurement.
{"formula": "RbSeO2Cl", "space_group": "P2_1/m", "property": "relaxed structure and formation energy", "method": {"name": "r²SCAN", "program": "dft", "known_error": "On oxides and halides in our tests, it missed measured formation enthalpies by 0.07 eV per atom and volumes by 1% on average. Its competing phases and elements may have used any of our builds. Put on one zero, their energies agreed within 0.13 meV per atom in nine of ten, but about one magnetic run in fifty ended in another state."}, "notes": ["The hull is built from a list of measured and predicted phases of these elements, in the same method. Most of those were relaxed by a learned potential and then loosely by DFT, which in a few left the potential's cell as it was.", "The formation energy is relative to bcc Rb, trigonal Se, Cl₂ molecules and O₂ molecules.", "Our list of phases has no other structure of this formula, so none was compared.", "The gap in r²SCAN is typically 20 to 30% too narrow, by our tests."], "values": {"formation_energy_eV_per_atom": -1.303, "energy_above_hull_meV_per_atom": 10, "cohesive_energy_eV_per_atom": 3.35, "band_gap_eV": 2.36, "gap_is_direct": true, "least_direct_gap_eV": 2.36, "density_g_per_cm3": 3.19, "volume_Å3_per_atom": 24.15, "magnetic_order": "none", "dimensions_of_bonding": 3, "is_polar": false, "nearest_neighbours_Å": {"Se–O": 1.64, "Se–Cl": 2.54, "Rb–O": 3.02}, "neighbours": {"Rb": "6 O (2 at 3.02, 2 at 3.06 and 2 at 3.14 Å) and 3 Cl (2 at 3.45 and 1 at 3.65 Å)", "Se": "2 O at 1.64 Å (107° apart) and 2 Cl at 2.54 and 2.92 Å", "Cl": "2 Se at 2.54 and 2.92 Å (148° apart) and 3 Rb (2 at 3.45 and 1 at 3.65 Å)", "O": "1 Se at 1.64 Å and 3 Rb (1 at 3.02, 1 at 3.06 and 1 at 3.14 Å)"}, "shortest_distances_of_other_pairs_Å": {"Rb–Se": 3.69}, "lowest_mixture_of_other_formulas": [{"formula": "SeO2", "space_group": "P4_2/mbc", "share_of_atoms": 0.6, "formation_energy_eV_per_atom": -0.705, "structure_is_from": "the Materials Project"}, {"formula": "RbCl", "space_group": "Fm-3m", "share_of_atoms": 0.4, "formation_energy_eV_per_atom": -2.225, "structure_is_from": "the Materials Project"}], "energy_above_that_mixture_meV_per_atom": 10}, "structure": {"cell": {"a": 5.248, "b": 5.949, "c": 7.841, "beta": 99.43}, "sites": [["Rb", "2e", 0.2047, 0.25, 0.3238], ["Se", "2e", 0.3135, 0.25, 0.8006], ["Cl", "2e", 0.8002, 0.25, 0.8989], ["O", "4f", 0.2857, 0.0285, 0.675]], "relaxed_in": "r²SCAN", "before_relaxation": {"source": "a calculated one from the Open Quantum Materials Database", "space_group": "P2_1/m", "cell": {"a": 5.195, "b": 5.975, "c": 7.592, "beta": 104.26}, "sites": [["Rb", "2e", 0.1887, 0.25, 0.3296], ["Se", "2e", 0.3604, 0.25, 0.8204], ["Cl", "2e", 0.862, 0.25, 0.8923], ["O", "4f", 0.3113, 0.0243, 0.688]]}}, "notes_on_the_results": {"notes": ["DFT reaches this structure both by itself and after a learned potential has taken the relaxation's first steps. No distortion of lower symmetry was looked for, except any that an order of spins or orbitals brings, so the crystal may be unstable against one.", "Through its 2 Cl and 2 O, Se shares corners with 2 Se (Se–Cl–Se 148°). That count leaves out Rb.", "No moments survive from a start with parallel spins.", "The band gap is direct, at the zone-boundary point k = (0.5, 0, −0.5). Here k is in the reciprocal axes of the conventional cell."]}, "run_times": {"relaxation_and_ground_state": ["The learned potential PET-MAD, first guess at the structure, which DFT may not use (10 atoms): 11 s on 4 vCPUs (AMD EPYC).", "r²SCAN single point, 3 runs (10 atoms): from 15 s (40 k-points, spin-polarised) to 29 s (168 k-points) on 4 vCPUs (Intel Xeon), summing to 66 s.", "r²SCAN relaxation, 3 runs (10 atoms): from 12 s (24 k-points, 2 steps) to 31 s (40 k-points, 8 steps) on 4 vCPUs (Intel Xeon), summing to 65 s.", "r²SCAN single point with band energies (10 atoms, 40 k-points, bands at 93 k-points): 11 s on 16 vCPUs (Intel Xeon).", "r²SCAN single point with band energies, 2 runs (10 atoms, 40 k-points): 12 s (bands at 17 k-points) and 14 s (bands at 54 k-points) on 4 vCPUs (Intel Xeon).", "Together these used 14 vCPU-minutes."]}}